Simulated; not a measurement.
{"formula": "Pt3Cu8", "space_group": "C2/m", "property": "electric field gradients and quadrupole couplings", "method": {"name": "r²SCAN", "program": "dft", "known_error": "These runs use's own PAW data, which differ from the ground state's."}, "notes": ["The gradients are for atoms at rest. Vzz is the tensor's principal value of largest size. A coupling is the size of eQVzz/h, for the isotope's tabulated quadrupole moment Q (Stone, IAEA, INDC(NDS)-0833, 2021). A site's number counts its element's sites in the structure's order.", "Spin–orbit coupling is left out, which can move the gradients at and beside Pt. In our tests it moved some heavy elements' by next to nothing, and Bi's in Bi₂Se₃ by over half."], "caution": "Some of these results are doubtful; see the notes after them.", "values": {"sites": {"Pt1": {"Vzz_1e21_V_per_m2": 1.75, "asymmetry": 0.32, "Vzz_axis": "at 40° to its shortest bond (to Cu)"}, "Pt2": {"Vzz_1e21_V_per_m2": -3.68, "asymmetry": 0.96, "Vzz_axis": "along its bonds to Cu and Pt"}, "Cu1": {"Vzz_1e21_V_per_m2": -1.31, "asymmetry": 0.38, "isotope": "63Cu", "quadrupole_coupling_size_MHz": 6.96, "highest_NQR_line_MHz": 3.57}, "Cu2": {"Vzz_1e21_V_per_m2": -1.12, "asymmetry": 0.4, "isotope": "63Cu", "quadrupole_coupling_size_MHz": 5.94, "highest_NQR_line_MHz": 3.04}, "Cu3": {"Vzz_1e21_V_per_m2": 1.22, "asymmetry": 0.15, "isotope": "63Cu", "quadrupole_coupling_size_MHz": 6.51, "highest_NQR_line_MHz": 3.27}, "Cu4": {"Vzz_1e21_V_per_m2": 3.65, "asymmetry": 0.04, "isotope": "63Cu", "quadrupole_coupling_size_MHz": 19.4, "highest_NQR_line_MHz": 9.71}}}, "structure": {"cell": {"a": 8.207, "b": 3.705, "c": 9.48, "beta": 105.57}, "sites": [["Pt", "2a", 0, 0, 0], ["Pt", "4i", 0.0931, 0, 0.641], ["Cu", "4i", 0.1813, 0, 0.2712], ["Cu", "4i", 0.2735, 0, 0.91], ["Cu", "4i", 0.3618, 0, 0.545], ["Cu", "4i", 0.4541, 0, 0.1808]], "relaxed_in": "r²SCAN", "starting_structure": "a calculated one from the Alexandria database"}, "ground_state": {"method": "r²SCAN", "program": "dft", "energy_above_hull_meV_per_atom": 16, "magnetic_order": "none"}, "notes_on_the_results": {"notes": ["At Pt1, a coarser mesh of k-points changes the gradient by 13%.", "By Löwdin's projections in the DFT code, Pt1's d orbitals hold 9.30 electrons, and dxy + dx²−y² − (dxz + dyz)/2 − dz² is −0.03, with z along the axis of Vzz; Pt2's d orbitals hold 9.27 electrons, and dxy + dx²−y² − (dxz + dyz)/2 − dz² is +0.05, with z along the axis of Vzz. These counts move charge from anions to cations, so they compare only between sites with like neighbours, and to about 0.03 electron. A positive imbalance makes Vzz more positive, but uneven p orbitals, which aren't counted, often outweigh it.", "The gradient at Pt1 and Pt2 is what is left of large parts that cancel.", "At Cu1, Cu2, Cu3 and Cu4, a coarser mesh of k-points may change the gradient by up to a quarter, or by 0.04 × 10²¹ V/m² where it is small.", "We haven't compared a gradient at Pt1 and Pt2 with measurement, so the known error doesn't cover it.", "Where the asymmetry is near 1, Vzz's sign and axis say little."]}, "run_times": {"this_property": ["r²SCAN single point with electric field gradients (11 atoms, 1,458 k-points): 66 s on 16 vCPUs (Intel Xeon).", "r²SCAN single point with electric field gradients on a coarser k-mesh as a check (11 atoms, 735 k-points): 70 s on 4 vCPUs (Intel Xeon).", "r²SCAN single point (11 atoms, 735 k-points): 31 s on 16 vCPUs (AMD EPYC).", "Together these used 31 vCPU-minutes."]}}